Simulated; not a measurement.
{"formula": "HfS3", "space_group": "P2_1/m", "property": "point defect", "of": {"defect": "interstitial H"}, "method": {"name": "HSE06 supercell at one k-point, with the atoms held where r²SCAN+rVV10 left them after a search in PBEsol, and corrected for its size", "program": "VASP 6.6.1, with our DFT code for the band gap and the permittivities, and pydefect 0.10.1 for the correction", "known_error": "Hydrogen's levels were 0.09 eV from measured ones on average in eight semiconductors."}, "notes": ["VASP then ran HSE06 on three of the defect's structures and on the perfect cell, with the atoms held. Those are the states that were stable in r²SCAN or might become so, and the hybrid hasn't tested any other charge. The valence-band top is the perfect cell's highest level, moved by r²SCAN's step from its k-point to the true top, and the gap of 2.0 eV is HSE06's by our DFT code. These values leave out spin–orbit coupling, which hardly changes the ground state's gap.", "Only a few of its possible places were calculated, so a lower one may have been missed. Only the nearest neighbours are listed, so longer bonds may be left out.", "The remaining notes are on the crystal's structure and ground state.", "The gap in r²SCAN+rVV10 is typically 20 to 30% too narrow, by our tests."], "structure": {"cell": {"a": 5.104, "b": 3.596, "c": 8.987, "beta": 97.43}, "sites": [["Hf", "2e", 0.2149, 0.25, 0.3453], ["S", "2e", 0.0302, 0.25, 0.8277], ["S", "2e", 0.6233, 0.25, 0.8301], ["S", "2e", 0.7377, 0.25, 0.4466]], "relaxed_in": "r²SCAN+rVV10", "starting_structure": "a calculated one from the Materials Project"}, "values": {"host_band_gap_eV": 1.97, "stable_charges": [1, -1], "transition_levels": [{"charges": "+1/-1", "above_valence_band_eV": 1.12, "below_conduction_band_eV": 0.85}]}, "ground_state": {"method": "r²SCAN+rVV10", "program": "our DFT code", "energy_above_hull_meV_per_atom": 0, "magnetic_order": "none"}, "notes_on_the_results": {"notes": ["Charges from +1 to −1 were calculated, in a supercell of 48 atoms whose images lie 9.7 Å apart. There, at one k-point, VASP relaxed twelve defect structures with PBEsol, and then, with r²SCAN+rVV10, the best at each charge that the defect held. A relaxation stops, often at its first step in the second functional, once it is predicted to gain under 4 meV more in the first or 8 meV in the second, and that gain is counted. One that runs out of steps may have up to 50 meV left. The size correction (after Kumagai and Oba) uses a static permittivity of 5.8 to 14.6 by axis.", "As the Fermi level rises through the gap, the defect's charge goes from +1 to −1. (+1/−1) lies 1.12 eV above the valence-band top and 0.85 eV below the conduction-band bottom. It takes more than one electron at once (negative U), and there the charge 0 lies 0.69 eV higher.", "Counting from the valence-band top, the study from r²SCAN+rVV10's energies, in the same gap, has (+1/−1) at 1.03 eV.", "At a charge of +1, it has 1 S at 1.39 Å. At a charge of −1, it has 2 S at 1.53 Å."]}, "run_times": {"this_property": ["Our DFT code, r²SCAN single point, 2 runs (8 atoms): 3 s (60 k-points) and 7 s (252 k-points) on 4 vCPUs (AMD EPYC).", "Our DFT code, r²SCAN single point with band energies, 4 runs (8 atoms): from 4 s (60 k-points, bands at 11 k-points) to 10 s (120 k-points, bands at 4 k-points) on 4 vCPUs, summing to 27 s.", "Our DFT code, HSE06 single point with band energies (8 atoms, 96 k-points, bands at 4 k-points): 96 s on 16 vCPUs (Intel Xeon).", "Our DFT code, r²SCAN DFPT Γ-point phonons, permittivity and Born charges with their ground state (8 atoms, 96 k-points, 640-point k-mesh for the field's response in a reduced basis): 3.9 min on 16 vCPUs (AMD EPYC).", "pydefect, finite-size charge corrections, 14 runs: 2 to 3 s each on 4 vCPUs (Intel Xeon), summing to 29 s.", "Its runs, timed or not, include those on the perfect crystal, and the semilocal search for the defect's structures."]}}